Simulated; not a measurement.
{"formula": "Gd4Zr3O12", "space_group": "P-1", "property": "vacancy", "of": {"defect": "O vacancy", "site": ["O", "2i", 0.1688, 0.4316, 0.5743], "charge": 0}, "method": {"name": "r²SCAN supercell, relaxed in a fixed cell", "program": "dft", "known_error": "In 25 pure metals the vacancy's energy was 0.3 eV from the measured one on average and up to 1.1 eV off, and O's in twelve oxides 0.8 eV and up to 1.9; no alloy or metallic compound was checked, and of magnetic compounds only two oxides, whose O vacancies were 0.3 and 0.9 eV too high."}, "notes": ["It is in an antiferromagnetic supercell of 114 atoms that repeats every 9.8 Å.", "In the compound the chemical potential of O is at most its element's, and wherever it is lower, the vacancy costs less by as much.", "Only the neutral defect was calculated, though in a crystal with a gap a charged one may cost less.", "An element's sites are numbered in the order in which the structure lists them.", "The remaining notes are on the crystal's structure and ground state.", "The gap in r²SCAN is typically 20 to 30% too narrow, by our tests.", "r²SCAN can choose the wrong magnetic order, or give one to a crystal that really has none."], "caution": "The crystal's structure or ground state is in some doubt; see the notes after the results.", "values": {"formation_energy_with_its_atom_put_in_its_element_eV": 6.59, "the_same_with_no_atom_moved_eV": 6.68, "element_as": "O₂ molecules", "change_of_net_moment_muB": 0.0}, "structure": {"cell": {"a": 6.37, "b": 6.435, "c": 6.637, "alpha": 99.89, "beta": 98.14, "gamma": 99.84}, "sites": [["Gd", "2i", 0.3005, 0.1345, 0.6091], ["Gd", "2i", 0.3849, 0.6997, 0.8665], ["Zr", "1a", 0, 0, 0], ["Zr", "2i", 0.1525, 0.601, 0.3321], ["O", "2i", 0.0153, 0.6805, 0.8766], ["O", "2i", 0.0785, 0.9069, 0.2991], ["O", "2i", 0.1688, 0.4316, 0.5743], ["O", "2i", 0.312, 0.0637, 0.9406], ["O", "2i", 0.4077, 0.8094, 0.5629], ["O", "2i", 0.4126, 0.5841, 0.1814]], "relaxed_in": "r²SCAN", "starting_structure": "a guess, made by putting other elements into another crystal's structure, and relaxing or resizing it with learned potentials"}, "ground_state": {"method": "r²SCAN", "program": "dft", "energy_above_hull_meV_per_atom": 0, "magnetic_order": "antiferromagnetic", "kind_of_order_is_decided_in_this_method": false}, "notes_on_the_results": {"notes": ["Of the sites that DFT relaxed, the cheapest is O3.", "Relaxing moves the nearest atoms: 2 Zr by 0.03 Å outwards; 2 Gd by 0.01 Å inwards on average.", "The crystal's gap in r²SCAN is 4.46 eV, and the vacancy leaves 2.0 electrons in it, about 3.0 eV above the valence band.", "A learned potential (PET-OMat) gave DFT its first guesses, and found no other low minimum by pushing the atoms around this vacancy. Also relaxed: O1, 0.12 eV higher (its largest move is O's 0.12 Å and its highest filled level lies about 3.2 eV above the valence band); O2, 0.16 eV higher (its largest move is Zr's 0.09 Å and its highest filled level lies about 3.0 eV above the valence band); O5, 0.21 eV higher (its largest move is O's 0.08 Å and its highest filled level lies about 3.2 eV above the valence band); O4, 0.35 eV higher; O6, 0.43 eV higher.", "The remaining notes are on the crystal's structure and ground state.", "Learned potentials relaxed some other structures of this formula and put them higher, and DFT didn't calculate them, so one may still be lower.", "The magnetic order is undecided, since the lowest states are too close to rank with confidence."]}, "run_times": {"this_property": ["The learned potential PET-OMat, relaxations of a supercell with a vacancy (113 atoms, 6 defect positions): 2.0 min on 16 vCPUs (AMD EPYC).", "r²SCAN relaxation in a fixed cell, 7 runs (6 k-points, spin-polarised): from 2.2 min (114 atoms, 5 steps) to 5.0 min (113 atoms, 7 steps) on 16 vCPUs (AMD EPYC), summing to 29 min.", "r²SCAN single point, 10 runs (spin-polarised): from 28 s (38 atoms, 18 k-points) to 3.9 min (113 atoms, 12 k-points) on 16 vCPUs (AMD EPYC), summing to 22 min.", "Together these used 14 vCPU-hours.", "Its runs, timed or not, include those on the perfect crystal, but not any shared ones behind its element's energy."]}}